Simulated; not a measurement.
{"formula": "Rh7Pd", "space_group": "Fm-3m", "property": "plasma frequency and Fermi velocity", "method": {"name": "r²SCAN", "program": "The DFT code and BoltzTraP2 26.3.1", "known_error": "In our tests on 28 metals, its plasma frequencies missed the measured ones by 13% in the median and were mostly too high, most of all in the magnets Fe and FeSn, at 1.7 and 2.6 times the measured."}, "notes": ["BoltzTraP2 interpolated the bands from 1059 irreducible k-points. The sums over the Fermi surface are at 300 K, without spin–orbit coupling. The plasma frequency is Drude's, unscreened. All electrons are taken to have one mean free path λ, which isn't calculated. Correlations that make electrons heavier are left out."], "values": {"plasma_frequency_eV": 7.86, "rms_fermi_velocity_1e5_m_per_s": 4.61, "resistivity_times_mean_free_path_1e-16_ohm_m2": 3.97}, "structure": {"cell": {"a": 7.626}, "sites": [["Rh", "4a", 0, 0, 0], ["Rh", "24d", 0, 0.25, 0.25], ["Pd", "4b", 0.5, 0.5, 0.5]], "relaxed_in": "r²SCAN", "starting_structure": "a calculated one from the Open Quantum Materials Database"}, "ground_state": {"method": "r²SCAN", "program": "dft", "energy_above_hull_meV_per_atom": 55, "magnetic_order": "none"}, "notes_on_the_results": {"notes": ["On their own k-mesh, these sums have 1.54 states per eV and atom at the Fermi level."]}, "run_times": {"this_property": ["r²SCAN single point with band energies, 3 runs (8 atoms, 432 k-points): from 9 s (bands at 35 k-points) to 17 s (bands at 165 k-points) on 4 vCPUs (AMD EPYC), summing to 39 s.", "r²SCAN single point with band energies, 7 runs (8 atoms, 432 k-points): from 9 s to 15 s (both of those: bands at 320 k-points) on 16 vCPUs (AMD EPYC), summing to 88 s.", "BoltzTraP2, band interpolation and Boltzmann transport, 5 runs (8 atoms, 18 bands): from 13 s (72 irreducible k-points) to 38 s (1,059 irreducible k-points) on 4 vCPUs (AMD EPYC), summing to 1.7 min.", "Together these used 33 vCPU-minutes."]}}